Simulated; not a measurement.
{"step": "Al(CH3CH(CH2)CH3)2* → Al(CH3CH(CH2)CH3)* + CH3CH(CH2)CH3*", "abbreviations": {"CH3CH(CH2)CH3": "isobutyl, C4H9"}, "face": "Ni₂Al₃(10-11)", "about": "Part of a network of reactions for the thermal atomic layer deposition of Ni2Al3 on itself. The slab was cut from the crystal at rev-vdW-DF2's lattice (a = 4.023, c = 4.895 Å), and is 8.5 Å thick, with its lowest 56% of atoms held and Al outermost. In rev-vdW-DF2 it had the lowest surface energy of 27 endings of 9 low-index faces that aren't polar, each in its smallest cell, at chemical potentials midway between those of the film's equilibria with its two neighbouring solids. In rev-vdW-DF2's tests of this slab with Cl, CO and an adatom, a finer k-mesh than the energies' moved an energy of adsorption by up to 0.01 eV (0.9%), a wider cell (where the site was the same) by 0.01 eV (0.9%), and more held layers by 0.04 eV (2.9%), where the percentages are of those energies' mean size.", "method": "Plane-wave PAW DFT in our DFT code. rev-vdW-DF2 made the structures and vibrations, from starts that learned potentials proposed, and r²SCAN+rVV10, optB88-vdW and RPBE are single points on those structures. optB88-vdW is close kin to rev-vdW-DF2, so their agreement shows little, and RPBE has no dispersion, so it binds large fragments too weakly. A star marks what is adsorbed. Each fragment is alone in its cell on a clean face, where a film that grows is crowded and rough. Energies are electronic, with no zero-point energy unless they say so. The slab is Al60Ni30, with its lowest 50 atoms held, in a cell of 1.21 nm² by 30 Å, with a dipole correction. Its k-mesh is 2×2 shifted for structures and 3×3 for energies, which are extrapolated from a Gaussian smearing of 0.2 eV. Each energy had a search for lower electronic states. rev-vdW-DF2's also tested for a magnet, and the other methods have spin only where it found one. Wavenumbers are with the slab held still, so by the reduced mass the stretch of a bond to one of its atoms is too low, by up to about half where that atom is much the lighter. Reactants and products are each at their lowest found, and apart, from runs that aren't among those timed here. Atoms count as bonded within 1.22 times the sum of their covalent radii plus 0.1 Å, and hollows of different stacking aren't told apart.", "search": "The learned potential PET-MAD began 18 scans and 40 guesses with the bonds half made, and refined the lowest, which it also tried at 24 other places. Another learned potential climbed from 32 copies of the lowest tops. DFT tried 4 of the lowest paths, and a lower one may exist. Moves between sites and conformers are taken to be faster than the step. One calculator jumped between all these structures, which is the likely cause of any warning on its trajectory's energy.", "known_errors": ["Against 15 barriers of small molecules on Ru, Rh, Ir and NiAl, derived from measurements (three are those of functionals that match molecular beams, one of them RPBE), the mean absolute error was 0.41 eV (46% of the mean size) in rev-vdW-DF2, 0.50 (55%) in r²SCAN+rVV10, 0.35 (39%) in optB88-vdW and 0.16 (18%) in RPBE. On average rev-vdW-DF2 put the 7 from the gas 0.56 eV (77%) too low, the 5 splittings on the surface 0.29 eV (31%) too low and the 3 recombinations 0.28 eV (22%) too high. In rev-vdW-DF2, 29 differences between them of over 0.2 eV (0.87 on average) were 58% off, and 86% had the right sign. So rev-vdW-DF2 missed our pass mark (0.2 eV and 25%, with differences under 50% off and 85% right in sign). RPBE met it. Trends between faces are barely tested. No measured case had a halogen, a precursor or a large ligand, or was on Mo or a silicide.", "In all 26 whole reactions that were checked against tabulated enthalpies (of metal halides, carbonyls and RuO₄), all four methods put the way from the gaseous precursor to the film too far uphill, by a mean 1.6 to 1.9 eV a molecule (47% to 57% of the mean size). Their spread doesn't show this error, and how it's shared among the steps is unknown.", "A random 162 steps were searched again on PET-MAD alone, about three times as hard and from another seed. In rev-vdW-DF2 its top was over 0.1 eV lower (about 14% of a typical barrier) in 24, and that much higher in 11. Only 10 of the lower ones were converged saddles that lead to the products, and those were at most 0.5 eV lower.", "As a test of the program alone, VASP made r²SCAN+rVV10 single points on the same structures for 1099 steps of smaller fragments without spin. Its barriers differed from our DFT code's by a mean 0.004 eV (0.6% of their mean size), and by at most 0.03."], "outcome": "The top is a saddle that was converged on DFT's forces, with a negative curvature along its mode. DFT relaxations from its two sides gave the structures before and after it. Those could stop at 0.05 eV/Å, so either may be a shelf and no true minimum.", "top_above_the_reactants_eV": {"rev-vdW-DF2": 0.12, "r²SCAN+rVV10": 0.15, "optB88-vdW": 0.11, "RPBE": -0.02, "range": "0.17 eV, of values near zero (0.04 eV without RPBE)"}, "reaction_energy_eV": {"rev-vdW-DF2": -0.65, "r²SCAN+rVV10": -0.63, "optB88-vdW": -0.69, "RPBE": -0.82, "range": "0.19 eV, 27% of their mean size (0.06 eV without RPBE)", "signs": "agree"}, "rates": {"about": "By transition-state theory, at kT/h over the highest in free energy of the top and the two sides, with no tunnelling, diffusion or count of equivalent paths. Where two fragments meet, a constant is per site, and is to be multiplied by both coverages. The adsorbate's atoms vibrate harmonically on a rigid slab, with imaginary modes and those under 50 cm⁻¹ raised to that, which understates the entropy of what is loosely bound.", "°C": [200, 300, 400], "forward": {"rev-vdW-DF2_zero_point_change_to_the_top_eV": 0.0, "rev-vdW-DF2_prefactor_over_the_top_at_300_°C_per_s": "2.1e+12", "log10_rate_constant_per_s": {"rev-vdW-DF2": [11.0, 11.2, 11.4], "r²SCAN+rVV10": [10.7, 11.0, 11.2], "optB88-vdW": [11.1, 11.3, 11.5], "RPBE": [12.4, 12.4, 12.4], "range": [1.7, 1.4, 1.2], "range_without_RPBE": [0.4, 0.3, 0.3]}}, "backward": {"rev-vdW-DF2_zero_point_change_to_the_top_eV": 0.0, "rev-vdW-DF2_prefactor_over_the_top_at_300_°C_per_s": "1.7e+12", "log10_rate_constant_per_s": {"rev-vdW-DF2": [4.1, 5.5, 6.5], "r²SCAN+rVV10": [3.9, 5.4, 6.4], "optB88-vdW": [3.7, 5.2, 6.3], "RPBE": [3.6, 5.1, 6.2], "range": [0.5, 0.4, 0.3], "range_without_RPBE": [0.4, 0.3, 0.2]}}}, "in_rev-vdW-DF2": {"apart": {"Al(CH3CH(CH2)CH3)2*": "Al to 4 Al; C to 1 Al", "Al(CH3CH(CH2)CH3)*": "Al to 4 Al", "CH3CH(CH2)CH3*": "C to 1 Al"}, "along_the_path": {"before": {"eV_against_the_top_on_the_structures_mesh": -0.02, "parting_Al1–C15_Å": 2.2, "bonded": "Al to 4 Al; C to 1 Al"}, "top": {"eV_against_the_top_on_the_structures_mesh": 0.0, "parting_Al1–C15_Å": 2.5, "bonded": "Al to 4 Al; C to 1 Al"}, "after": {"eV_against_the_top_on_the_structures_mesh": -0.12, "parting_Al1–C15_Å": 3.23, "bonded": "Al to 4 Al; C to 1 Al"}}, "at_the_top": {"bonds_to_the_slab_Å": {"Al1–Al(s)": [2.66, 2.67, 2.68, 2.69], "C15–Al(s)": [2.12]}, "own_bonds_Å": {"Al1–C2": 2.0, "C2–C5": 1.54, "C5–C7": 1.53, "C5–C11": 1.53, "Al1–C15": 2.5, "C15–C18": 1.54, "C18–C20": 1.53, "C18–C24": 1.53}, "bader_charge_e": -0.59, "bader_charges_e": {"Al1": 0.97, "C2": -0.65, "C5": 0.09, "C7": 0.01, "C11": 0.03, "C15": -0.75, "C18": 0.08, "C20": 0.02, "C24": 0.01}, "work_function_eV": {"clean": 3.87, "with_it": 3.72}, "largest_move_of_a_slab_atom_Å": 0.4, "wavenumbers_cm-1": "27 36 44 51 59 71 96 117 136 142 150 179 210 235 238 243 265 302 348 364 384 392 414 500 549 605 645 800 803 883 898 925 930 939 940 974 988 1041 1045 1140 1143 1148 1150 1177 1187 1248 1265 1302 1303 1342 1346 1354 1364 1366 1388 1425 1426 1430 1437 1442 1447 1448 1450 2648 2829 2868 2886 2909 2912 2912 2920 2928 2936 2966 2976 2986 2989 2990 2994 2994 3002", "structure_Å": "Al1 0.00 0.00 1.93; C2 -0.29 -0.59 3.82; H3 -0.65 -1.64 3.70; H4 -1.15 -0.03 4.22; C5 0.87 -0.58 4.82; H6 1.18 0.47 5.00; C7 2.09 -1.34 4.29; H8 1.83 -2.39 4.09; H9 2.47 -0.91 3.35; H10 2.92 -1.33 5.02; C11 0.43 -1.15 6.18; H12 0.14 -2.20 6.07; H13 -0.43 -0.59 6.58; H14 1.25 -1.10 6.92; C15 1.31 2.09 2.34; H16 2.40 2.24 2.21; H17 1.30 1.33 3.15; C18 0.66 3.36 2.90; H19 0.50 4.09 2.06; C20 1.60 4.07 3.89; H21 1.80 3.42 4.76; H22 1.15 5.01 4.26; H23 2.56 4.32 3.42; C24 -0.71 3.11 3.52; H25 -1.39 2.61 2.80; H26 -0.62 2.46 4.40; H27 -1.18 4.05 3.83; Al(s) -1.63 1.02 0.07; Al(s) 1.69 -0.95 0.06; Al(s) 1.06 1.78 0.25; Al(s) -0.97 -1.63 0.07"}}, "doubts": ["Some of these results are doubtful; see the notes after them."], "notes_on_the_results": {"doubts": ["On a rigid slab the saddle has no imaginary mode, so its lowest one is left out of the rates."]}, "run_times": ["a search for a fragment's poses with the learned potential PET-MAD (117 atoms): 1,118 s on 16 vCPUs (AMD EPYC).", "a search for a step's saddles with the learned potential PET-MAD (117 atoms): 2,391 s on 16 vCPUs (AMD EPYC).", "rev-vdW-DF2 search for a saddle and its ends in our DFT code, with the learned potential PET-MAD choosing the steps, 2 runs (117 atoms): 476 to 1,241 s each on 16 vCPUs (AMD EPYC, Intel Xeon).", "rev-vdW-DF2 relaxation of a slab in our DFT code (90 atoms): 31 s on 16 vCPUs (AMD EPYC).", "rev-vdW-DF2 single point on a slab in our DFT code, with a search for lower electronic states, 3 runs (90 to 117 atoms): 62 to 902 s each on 16 vCPUs (AMD EPYC, Intel Xeon).", "r²SCAN+rVV10 single point on a slab in our DFT code, with a search for lower electronic states, 2 runs (90 to 117 atoms): 238 to 295 s each on 16 vCPUs (AMD EPYC, Intel Xeon).", "optB88-vdW single point on a slab in our DFT code, with a search for lower electronic states, 2 runs (90 to 117 atoms): 62 to 67 s each on 16 vCPUs (AMD EPYC, Intel Xeon).", "RPBE single point on a slab in our DFT code, with a search for lower electronic states, 2 runs (90 to 117 atoms): 66 to 95 s each on 16 vCPUs (AMD EPYC, Intel Xeon).", "searches for saddles and their ends with a learned potential, and not DFT (117 atoms): 22 s on one shared H100.", "rev-vdW-DF2 force constants of an adsorbate by finite differences in our DFT code, 5 runs (117 atoms): 505 to 2,111 s each on 16 vCPUs (AMD EPYC, Intel Xeon)."]}